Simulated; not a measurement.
{"formula": "CrSnVO6", "space_group": "P4_2nm", "property": "magnetic ground state among collinear orders", "method": {"name": "r²SCAN+U (U = 1 eV on Cr and 1 eV on V)", "program": "dft", "known_error": "On oxides and halides with a U in our tests, it told rightly whether a magnet has a net moment or is an antiferromagnet in 158 of 184, missed measured ordered moments by 0.3 μB on average, and gave an order to 10 of 11 that really have none. Its competing phases and elements may have used one too. Put on one zero, their energies agreed within 0.13 meV per atom in nine of ten, but about one magnetic run in fifty ended in another state."}, "notes": ["The moments are spins alone, and a site's is that within a sphere whose radius is about 0.4 of its atom's shortest bond.", "The values with spin–orbit coupling rest on a further run, with no atom moved and the spins started along c. All the others leave it out.", "In our tests on oxides, the gap in r²SCAN with a U missed measured ones by 0.5 eV on average, and was about as often too wide as too narrow."], "caution": "Some of these results are doubtful; see the notes after them.", "structure": {"cell": {"a": 4.593, "c": 8.989}, "sites": [["Cr", "2a", 0, 0, 0], ["Sn", "2a", 0, 0, 0.3316], ["V", "2a", 0, 0, 0.6664], ["O", "4c", 0.1848, 0.1848, 0.8247], ["O", "4c", 0.1958, 0.1958, 0.512], ["O", "4c", 0.2062, 0.2062, 0.1607]], "relaxed_in": "r²SCAN+U (U = 1 eV on Cr and 1 eV on V)", "starting_structure": "a calculated one from the Alexandria database"}, "values": {"magnetic_order": "antiferromagnetic", "kind_of_order_is_decided_in_this_method": true, "net_moment_μB_per_formula_unit": 0.0, "site_moments_μB": {"Cr": [2.36, -2.36], "V": [0.05, -0.05]}, "with_spin_orbit": {"sizes_of_spin_moments_μB": {"Cr": 2.36}}, "without_it_on_the_same_k_points": {"sizes_of_spin_moments_μB": {"Cr": 2.36}}, "list_of_orders": [{"order": "the ground state's order (spins opposed in all of the Cr–Cr pairs at 4.59 Å and half at 5.55 Å)", "energy_meV_per_magnetic_atom": -1.5}, {"order": "parallel spins", "energy_meV_per_magnetic_atom": 0}, {"order": "spins opposed in none of the Cr–Cr pairs at 4.59 Å and half at 5.55 Å", "energy_meV_per_magnetic_atom": 3.2}, {"order": "spins opposed in half of the Cr–Cr pairs at 4.59 Å and half at 5.55 Å", "energy_meV_per_magnetic_atom": 4.0}]}, "ground_state": {"method": "r²SCAN+U", "program": "dft", "energy_above_hull_meV_per_atom": 92}, "notes_on_the_results": {"notes": ["By their coarse meshes of k-points, the list's energies can be several meV off.", "Spins are opposed in all of the Cr–Cr pairs at 4.59 Å and in half at 5.55 Å. The spins form (111) layers 1.5 Å apart, two up and two down.", "This is the lowest state found from eight collinear starts. The list's distances and energies, per Cr, are from rougher runs with fewer k-points, on the structure relaxed from parallel spins. With the full k-points, and relaxed only where that promised a gain, this state lies 1.5 meV per Cr below parallel spins. Relaxing this order promised next to no gain, so its structure is the one to which the parallel start relaxed. The list leaves out further states, from +3.7 up."]}}